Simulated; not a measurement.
{"formula": "Sr2AgIn3Sn4", "space_group": "P-4m2", "property": "Mössbauer parameters", "of": {"nucleus": "119Sn"}, "method": {"name": "r²SCAN", "program": "dft", "known_error": "In our tests its isomer shifts missed 27 measured ones by 0.12 mm/s on average, and its splittings were typically a quarter off, and too large for tin(II)."}, "notes": ["The parameters are for atoms at rest. Velocities are for the γ ray of 23.87 keV. The splitting has the sign of eQVzz, for the excited level's tabulated quadrupole moment Q of −132 mb (Stone, IAEA, INDC(NDS)-0833, 2021). A site's number counts its element's sites in the structure's order.", "The isomer shift is against CaSnO₃ or SnO₂, from the density at the nucleus by a straight line that is fitted to the measured shifts of 27 sites. How well it ranks similar crystals hasn't been tested.", "Spin–orbit coupling is left out, which can move the gradients at and beside In and Sn. In our tests it moved some heavy elements' by next to nothing, and Bi's in Bi₂Se₃ by over half.", "The remaining notes are on the crystal's structure and ground state.", "r²SCAN puts grey tin, the reference for Sn, about 0.1 eV per atom too far below white tin, the metal (against the real difference in Mehl et al., arXiv:2010.07168). So a metal's formation energy can be about 0.1 eV too high for each Sn atom, as our fit to measured intermetallics also finds, with a wide scatter. That changes its energy above the hull only where elemental Sn is a competing phase."], "values": {"sites": {"Sn1": {"isomer_shift_mm_per_s": 2.49, "quadrupole_splitting_mm_per_s": 0.96, "Vzz_1e21_V_per_m2": -11.6, "asymmetry": 0, "Vzz_axis": "along c"}, "Sn2": {"isomer_shift_mm_per_s": 2.48, "quadrupole_splitting_mm_per_s": 1.11, "Vzz_1e21_V_per_m2": -13.4, "asymmetry": 0, "Vzz_axis": "along c"}, "Sn3": {"isomer_shift_mm_per_s": 1.95, "quadrupole_splitting_mm_per_s": 0.74, "Vzz_1e21_V_per_m2": -8.26, "asymmetry": 0.74, "Vzz_axis": "at right angles to c"}}, "mean_isomer_shift_mm_per_s": 2.22}, "structure": {"cell": {"a": 5.095, "c": 11.361}, "sites": [["Sr", "2g", 0, 0.5, 0.2348], ["Ag", "1a", 0, 0, 0], ["In", "1b", 0.5, 0.5, 0], ["In", "2g", 0, 0.5, 0.6299], ["Sn", "1c", 0.5, 0.5, 0.5], ["Sn", "1d", 0, 0, 0.5], ["Sn", "2g", 0, 0.5, 0.8754]], "relaxed_in": "r²SCAN", "starting_structure": "a calculated one from the Alexandria database"}, "ground_state": {"method": "r²SCAN", "program": "dft", "energy_above_hull_meV_per_atom": 99, "magnetic_order": "none"}, "notes_on_the_results": {"notes": ["By Löwdin's projections, Sn1's valence shell holds 1.44 s and 2.57 p electrons, of which the p orbital along the axis of Vzz holds 0.99 electrons, and the two across it 0.79 each on average; Sn2's valence shell holds 1.44 s and 2.58 p electrons, of which the p orbital along the axis of Vzz holds 1.01 electrons, and the two across it 0.79 each on average; Sn3's valence shell holds 1.33 s and 3.01 p electrons, of which the p orbital along the axis of Vzz holds 1.17 electrons, and the two across it 0.92 each on average. These counts move charge from anions to cations, so they compare only between sites with like neighbours, and to about 0.03 electron. In our tests such counts followed large changes of a gradient, but not always those of about 10%. In a few test crystals an s electron was worth about +3.6 mm/s of shift, and a p electron −0.4."]}, "run_times": {"this_property": ["r²SCAN single point with electric field gradients, 2 runs (10 atoms): 18 s (648 k-points) and 29 s (1,280 k-points) on 16 vCPUs.", "r²SCAN single point (10 atoms, 294 k-points): 39 s on 4 vCPUs (AMD EPYC).", "Together these used 15 vCPU-minutes."]}}